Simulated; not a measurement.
{"material": "amorphous Y₀.₉La₀.₁O₀.₉₁N₀.₃₉ on monolayer MoS₂", "family": "amorphous insulators on monolayer channels", "design": {"channel": "MoS2", "host": "Y", "guest": "La", "share": 0.1, "nitrogen": 0.3}, "what": "one periodic stack of amorphous Y₀.₉La₀.₁O₀.₉₁N₀.₃₉ and monolayer MoS₂, with two interfaces", "formula": "La5Mo12Y43H8N20O46S24", "method": "A stack is periodic, with one perfect trigonal prismatic sheet of 12 formula units between the two faces of a film of the insulator. The film was melted and quenched alone by the learned potential PET-MAD, with every mass set to 25 u, and four hydrogens on each face, which extra anions balance (two H₂O in an oxide). Restraints kept it within 21 Å, the anions apart, and each hydrogen on an anion near its face. That potential, with D3's dispersion, laid the sheet on the film and set the stack's height. Then r²SCAN+rVV10 relaxed its atoms for up to about eight steps at Γ, and r²SCAN at one other k-point lined up the sheet and the film's middle by the potentials at their atoms. The insulator's edges are medians over 6 cells of the glass alone, which PET-MAD quenched and r²SCAN relaxed. They are from PBE0 with 1/ε∞ of exact exchange, in one snapshot of PET-MAD's zero-point and 300 K vibrations. The sheet is cut from the 2H crystal, as r²SCAN+rVV10 relaxes that. Its edges are the free sheet's in HSE06, each moved as spin–orbit coupling moves r²SCAN's. The code is our DFT code, but for the crystal, the spin–orbit shifts and the glass's ε∞, which are VASP's.", "check_against_measurements": {"summary": "This method failed its check, against 20 barriers for holes by photoemission on MoS₂ and WS₂ of one or more layers. A change of insulator was 1.31 eV off (root mean square), where 0.5 was allowed and predicting no change gives 1.28. The values were 1.0 eV off, and the worst, one each of TiO₂ and ZnO, 2.5 eV. Three changes of channel on silica were 0.95 eV off, against 0.57. Six conduction edges by internal photoemission were from 0.4 eV too low to 1.4 eV too high. These figures are from before hydrogen was tethered to the anions in the melt. The channel's gap, which the barrier for electrons subtracts, is unchecked, as are the density, the permittivity and the bonds.", "properties": {}}, "caveats": ["The barriers rest on the dipoles of the film's faces, which the potential and the assumed amount of hydrogen set, and the standard errors leave that out. The potential feels no long-range field, and nothing keeps a film unpolarised. So a stack's barriers are for the film's middle, between faces whose own can differ by 2 eV. An insulator that is grown on a sheet may meet it quite differently, and its screening of the sheet's gap isn't included.", "A stack has a gap if r²SCAN gives it over 0.3 eV at its one k-point. The others are averaged in, and the mean is unsound if they are the majority.", "By our own rule, a cell is partly crystallised if its cations' strongest Bragg peak is over half a perfect crystal's. Glassy ones have 0.15 to 0.4 of it, and some lie between.", "The hybrid's gaps of these glasses can miss those of real films by about 2 eV either way. Silica's is 9.9 eV against a measured 8.9 (Afanas'ev and Stesmans, 2000).", "The quick quench leaves defects in some films, such as molecules of water, or silicon with under four anions."], "this_stack": {"electron_barrier_ev": null, "hole_barrier_ev": null, "r2scan_gap_at_one_k_point_ev": 0.14}, "mean_of_all_stacks": {"electron_barrier_ev": null, "hole_barrier_ev": null, "percent_with_a_gap": 0.0}, "partly_crystallised": false, "strongest_bragg_peak_of_the_cations": 0.339, "closest_pair_across_without_hydrogen": {"atoms": "S–O", "angstrom": 3.07}, "hydrogens_on_no_anion": 0, "oxygens_with_two_or_more_hydrogens": 0, "quench_ps": 14.1, "structure_from_learned_potential": {"lattice_angstrom": [[11.0, 0.0, 0.0], [-5.5, 9.526, 0.0], [0.0, 0.0, 24.845]], "sites_fractional": [["Mo", 0.1594, 0.6534, 0.0566], ["S", 0.8256, 0.3171, 0.9917], ["S", 0.8262, 0.3186, 0.1173], ["Mo", 0.327, 0.9872, 0.0572], ["S", 0.9932, 0.6503, 0.9932], ["S", 0.9888, 0.6498, 0.1176], ["Mo", 0.1608, 0.1522, 0.057], ["S", 0.8226, 0.8177, 0.9932], ["S", 0.8254, 0.8179, 0.119], ["Mo", 0.3275, 0.4856, 0.0567], ["S", 0.9899, 0.1466, 0.9944], ["S", 0.9916, 0.1497, 0.1174], ["Mo", 0.4931, 0.8193, 0.0568], ["S", 0.1622, 0.4888, 0.9941], ["S", 0.1591, 0.4862, 0.1181], ["Mo", 0.4935, 0.3196, 0.0569], ["S", 0.1633, 0.988, 0.9951], ["S", 0.1572, 0.9838, 0.1194], ["Mo", 0.659, 0.6524, 0.0559], ["S", 0.3289, 0.3186, 0.9946], ["S", 0.3262, 0.3193, 0.1201], ["Mo", 0.8227, 0.9822, 0.0562], ["S", 0.4913, 0.6523, 0.9936], ["S", 0.4938, 0.6525, 0.1192], ["Mo", 0.6584, 0.1519, 0.0552], ["S", 0.3268, 0.8214, 0.9947], ["S", 0.326, 0.82, 0.119], ["Mo", 0.8248, 0.4842, 0.0547], ["S", 0.4911, 0.1526, 0.9933], ["S", 0.4936, 0.1542, 0.119], ["Mo", 0.9911, 0.8181, 0.0554], ["S", 0.658, 0.4852, 0.9929], ["S", 0.6616, 0.4869, 0.1184], ["Mo", 0.9925, 0.3179, 0.055], ["S", 0.6576, 0.9841, 0.9929], ["S", 0.6595, 0.9879, 0.1186], ["O", 0.5641, 0.7555, 0.8603], ["La", 0.7433, 0.8668, 0.7171], ["O", 0.0337, 0.31, 0.2225], ["O", 0.4244, 0.9368, 0.4315], ["Y", 0.8062, 0.1338, 0.4705], ["O", 0.25, 0.1368, 0.252], ["Y", 0.2719, 0.5191, 0.8606], ["Y", 0.0737, 0.6668, 0.872], ["Y", 0.0999, 0.8775, 0.7625], ["O", 0.5165, 0.2811, 0.5531], ["Y", 0.1112, 0.5066, 0.4946], ["O", 0.9511, 0.039, 0.2601], ["Y", 0.0341, 0.9284, 0.635], ["O", 0.011, 0.9938, 0.7192], ["O", 0.7016, 0.261, 0.4388], ["N", 0.4732, 0.2083, 0.3522], ["Y", 0.9017, 0.7203, 0.3976], ["Y", 0.3643, 0.2475, 0.6248], ["Y", 0.7733, 0.5519, 0.7501], ["Y", 0.1529, 0.2502, 0.2827], ["O", 0.3383, 0.9619, 0.772], ["Y", 0.5586, 0.0603, 0.362], ["Y", 0.3882, 0.8808, 0.6901], ["N", 0.2652, 0.0543, 0.4894], ["Y", 0.1066, 0.5394, 0.2475], ["O", 0.4908, 0.1365, 0.6757], ["O", 0.5542, 0.1058, 0.2484], ["La", 0.044, 0.2842, 0.6148], ["Y", 0.7738, 0.9225, 0.327], ["N", 0.6368, 0.8707, 0.2515], ["Y", 0.0997, 0.5175, 0.7555], ["O", 0.2905, 0.7361, 0.8734], ["O", 0.1103, 0.1457, 0.3584], ["La", 0.5274, 0.7624, 0.4403], ["N", 0.1573, 0.2965, 0.8903], ["N", 0.0035, 0.6115, 0.4438], ["O", 0.5783, 0.4814, 0.2585], ["O", 0.2197, 0.1071, 0.8073], ["N", 0.0062, 0.8367, 0.8848], ["N", 0.3695, 0.3432, 0.4397], ["Y", 0.6819, 0.9388, 0.5891], ["O", 0.8347, 0.7663, 0.7842], ["O", 0.418, 0.8497, 0.3248], ["N", 0.1149, 0.4988, 0.3329], ["Y", 0.2157, 0.3954, 0.3963], ["O", 0.6132, 0.6069, 0.7181], ["La", 0.8145, 0.5897, 0.2606], ["O", 0.9204, 0.4213, 0.5619], ["O", 0.1544, 0.3532, 0.535], ["La", 0.6954, 0.2721, 0.6054], ["O", 0.7877, 0.1641, 0.3248], ["Y", 0.9277, 0.2443, 0.857], ["Y", 0.6675, 0.6036, 0.6292], ["Y", 0.8945, 0.3846, 0.3648], ["N", 0.2066, 0.689, 0.5543], ["Y", 0.1264, 0.2051, 0.7585], ["Y", 0.5024, 0.4657, 0.5136], ["N", 0.6919, 0.5821, 0.4507], ["O", 0.7077, 0.9787, 0.4059], ["O", 0.976, 0.8786, 0.4623], ["O", 0.8823, 0.7972, 0.3142], ["O", 0.6805, 0.1249, 0.839], ["Y", 0.3858, 0.5266, 0.7044], ["O", 0.9351, 0.045, 0.8459], ["O", 0.0037, 0.782, 0.5681], ["O", 0.8183, 0.5262, 0.6685], ["Y", 0.7804, 0.1863, 0.2418], ["N", 0.1114, 0.7558, 0.2444], ["Y", 0.1444, 0.8238, 0.4988], ["O", 0.5988, 0.9609, 0.7463], ["Y", 0.7277, 0.1816, 0.7377], ["O", 0.1463, 0.8237, 0.6793], ["O", 0.8804, 0.0283, 0.5285], ["N", 0.4989, 0.7872, 0.6469], ["N", 0.8023, 0.8378, 0.6303], ["O", 0.1457, 0.8744, 0.3664], ["N", 0.3193, 0.2867, 0.7101], ["O", 0.7952, 0.1504, 0.6543], ["O", 0.8592, 0.4084, 0.2555], ["N", 0.2915, 0.6039, 0.435], ["O", 0.2463, 0.4386, 0.7798], ["N", 0.5783, 0.7278, 0.532], ["Y", 0.2692, 0.1089, 0.4002], ["N", 0.1441, 0.1375, 0.5997], ["Y", 0.8059, 0.8267, 0.86], ["Y", 0.2272, 0.7188, 0.3764], ["O", 0.7894, 0.514, 0.3482], ["Y", 0.7974, 0.4678, 0.4872], ["O", 0.6023, 0.6961, 0.3545], ["N", 0.649, 0.0982, 0.5417], ["O", 0.9451, 0.2636, 0.7649], ["Y", 0.0398, 0.6241, 0.615], ["O", 0.008, 0.6514, 0.7825], ["N", 0.0526, 0.4701, 0.8497], ["Y", 0.5544, 0.4467, 0.3788], ["O", 0.3474, 0.4148, 0.3223], ["Y", 0.1344, 0.0849, 0.885], ["Y", 0.427, 0.8682, 0.2405], ["Y", 0.1201, 0.1333, 0.5114], ["O", 0.655, 0.3278, 0.7697], ["O", 0.1435, 0.4989, 0.6661], ["Y", 0.4263, 0.1925, 0.7538], ["Y", 0.4702, 0.246, 0.2662], ["N", 0.4287, 0.4745, 0.6135], ["O", 0.993, 0.3137, 0.4343], ["Y", 0.4496, 0.8709, 0.8155], ["Y", 0.3772, 0.6426, 0.5824], ["Y", 0.484, 0.6149, 0.2799], ["O", 0.3309, 0.639, 0.2323], ["Y", 0.0994, 0.9297, 0.2888], ["O", 0.33, 0.7041, 0.7537], ["O", 0.7285, 0.55, 0.5554], ["Y", 0.8145, 0.7791, 0.5225], ["Y", 0.4939, 0.1198, 0.4904], ["H", 0.9256, 0.0103, 0.2233], ["H", 0.6829, 0.8645, 0.2165], ["H", 0.1167, 0.7793, 0.2042], ["H", 0.0495, 0.2877, 0.1865], ["H", 0.5393, 0.7634, 0.8971], ["H", 0.0135, 0.8267, 0.9255], ["H", 0.1513, 0.3181, 0.9298], ["H", 0.6487, 0.1893, 0.849]]}, "structure_after_r2scan": {"lattice_angstrom": [[11.0, 0.0, 0.0], [-5.5, 9.526, 0.0], [0.0, 0.0, 24.845]], "sites_fractional": [["Mo", 0.1745, 0.6507, 0.0571], ["S", 0.8321, 0.3123, 0.9929], ["S", 0.8328, 0.3142, 0.1173], ["Mo", 0.342, 0.9871, 0.0574], ["S", 0.0039, 0.6514, 0.9941], ["S", 0.9989, 0.6503, 0.1165], ["Mo", 0.1661, 0.1498, 0.0571], ["S", 0.8249, 0.8148, 0.9923], ["S", 0.8294, 0.8148, 0.1213], ["Mo", 0.3335, 0.4881, 0.0575], ["S", 0.9941, 0.1438, 0.9953], ["S", 0.9962, 0.1479, 0.1169], ["Mo", 0.5012, 0.8175, 0.0582], ["S", 0.1724, 0.4892, 0.9931], ["S", 0.1683, 0.4853, 0.1199], ["Mo", 0.5008, 0.3148, 0.0571], ["S", 0.1708, 0.9847, 0.9954], ["S", 0.165, 0.9803, 0.1185], ["Mo", 0.6666, 0.652, 0.057], ["S", 0.3348, 0.3179, 0.9954], ["S", 0.3328, 0.3174, 0.12], ["Mo", 0.8233, 0.9744, 0.0572], ["S", 0.5001, 0.6512, 0.9942], ["S", 0.5017, 0.6497, 0.121], ["Mo", 0.6594, 0.1446, 0.0559], ["S", 0.338, 0.8198, 0.9951], ["S", 0.3349, 0.8192, 0.1209], ["Mo", 0.8327, 0.4818, 0.0549], ["S", 0.4995, 0.1513, 0.9926], ["S", 0.5015, 0.1527, 0.1205], ["Mo", 0.9893, 0.8174, 0.0556], ["S", 0.6648, 0.483, 0.9938], ["S", 0.6693, 0.4833, 0.1189], ["Mo", 0.0071, 0.3231, 0.0553], ["S", 0.663, 0.98, 0.9931], ["S", 0.6658, 0.9857, 0.1213], ["O", 0.5576, 0.7542, 0.8611], ["La", 0.7382, 0.8694, 0.7157], ["O", 0.0316, 0.3085, 0.2222], ["O", 0.4063, 0.9375, 0.432], ["Y", 0.805, 0.1365, 0.4707], ["O", 0.2529, 0.1322, 0.2499], ["Y", 0.2684, 0.5241, 0.8584], ["Y", 0.0661, 0.6666, 0.8718], ["Y", 0.0979, 0.8813, 0.7634], ["O", 0.5149, 0.2801, 0.5543], ["Y", 0.1131, 0.5109, 0.4944], ["O", 0.9493, 0.0373, 0.2573], ["Y", 0.0341, 0.9318, 0.6362], ["O", 0.0081, 0.9957, 0.7195], ["O", 0.7002, 0.2652, 0.4377], ["N", 0.4725, 0.2057, 0.3499], ["Y", 0.9028, 0.7241, 0.3978], ["Y", 0.3601, 0.2513, 0.6253], ["Y", 0.7712, 0.5551, 0.751], ["Y", 0.1569, 0.2459, 0.2787], ["O", 0.3365, 0.9665, 0.7739], ["Y", 0.5542, 0.0542, 0.3632], ["Y", 0.3892, 0.8841, 0.693], ["N", 0.2705, 0.0786, 0.4839], ["Y", 0.1048, 0.5361, 0.2486], ["O", 0.5063, 0.1416, 0.6815], ["O", 0.554, 0.1016, 0.2433], ["La", 0.0414, 0.2873, 0.6161], ["Y", 0.7752, 0.9224, 0.327], ["N", 0.6356, 0.8669, 0.2529], ["Y", 0.0965, 0.5219, 0.7541], ["O", 0.2839, 0.739, 0.8752], ["O", 0.1024, 0.1359, 0.353], ["La", 0.5332, 0.7553, 0.4404], ["N", 0.1605, 0.3032, 0.8903], ["N", 0.0102, 0.6226, 0.446], ["O", 0.5749, 0.4776, 0.258], ["O", 0.2145, 0.1097, 0.8085], ["N", 0.9986, 0.8385, 0.8853], ["N", 0.3526, 0.3147, 0.4477], ["Y", 0.6834, 0.9452, 0.5892], ["O", 0.83, 0.7696, 0.7844], ["O", 0.4157, 0.847, 0.3252], ["N", 0.1108, 0.4985, 0.3341], ["Y", 0.2002, 0.3885, 0.3932], ["O", 0.6109, 0.6077, 0.7177], ["La", 0.8122, 0.586, 0.2613], ["O", 0.9192, 0.4295, 0.5602], ["O", 0.131, 0.3425, 0.5329], ["La", 0.696, 0.2779, 0.606], ["O", 0.7807, 0.1567, 0.3246], ["Y", 0.9215, 0.2481, 0.8538], ["Y", 0.6663, 0.6049, 0.6304], ["Y", 0.8851, 0.3777, 0.3624], ["N", 0.2085, 0.6949, 0.5523], ["Y", 0.1226, 0.2074, 0.7582], ["Y", 0.5049, 0.4694, 0.5175], ["N", 0.6853, 0.5796, 0.4511], ["O", 0.7016, 0.9778, 0.4067], ["O", 0.9821, 0.8815, 0.4627], ["O", 0.8822, 0.7956, 0.3127], ["O", 0.6782, 0.1336, 0.839], ["Y", 0.3835, 0.5284, 0.7047], ["O", 0.9316, 0.0499, 0.8466], ["O", 0.0127, 0.7927, 0.5673], ["O", 0.8153, 0.5235, 0.6692], ["Y", 0.7798, 0.1798, 0.2417], ["N", 0.1059, 0.7488, 0.2432], ["Y", 0.1533, 0.8331, 0.4987], ["O", 0.5962, 0.962, 0.7484], ["Y", 0.7173, 0.1827, 0.7364], ["O", 0.1465, 0.8264, 0.6802], ["O", 0.8719, 0.0222, 0.526], ["N", 0.5017, 0.794, 0.6484], ["N", 0.8026, 0.8371, 0.6285], ["O", 0.1425, 0.8704, 0.3637], ["N", 0.318, 0.2876, 0.7104], ["O", 0.791, 0.1477, 0.6535], ["O", 0.8546, 0.4011, 0.2592], ["N", 0.2953, 0.5933, 0.4332], ["O", 0.2407, 0.4399, 0.7782], ["N", 0.5769, 0.726, 0.5325], ["Y", 0.263, 0.0995, 0.3934], ["N", 0.1407, 0.1394, 0.5989], ["Y", 0.8003, 0.831, 0.859], ["Y", 0.228, 0.7195, 0.3782], ["O", 0.7854, 0.5133, 0.35], ["Y", 0.8016, 0.4731, 0.4879], ["O", 0.6075, 0.6916, 0.3546], ["N", 0.6499, 0.103, 0.5401], ["O", 0.9405, 0.2676, 0.7629], ["Y", 0.0416, 0.6305, 0.6144], ["O", 0.0045, 0.6551, 0.783], ["N", 0.0485, 0.4729, 0.8487], ["Y", 0.5607, 0.4449, 0.3785], ["O", 0.3436, 0.4094, 0.3239], ["Y", 0.1284, 0.0882, 0.8857], ["Y", 0.4266, 0.8638, 0.2406], ["Y", 0.1094, 0.1356, 0.5113], ["O", 0.6518, 0.3335, 0.7732], ["O", 0.1442, 0.5068, 0.6652], ["Y", 0.4244, 0.1969, 0.7561], ["Y", 0.4741, 0.2426, 0.2639], ["N", 0.4249, 0.4749, 0.6121], ["O", 0.9876, 0.3156, 0.4314], ["Y", 0.4463, 0.8751, 0.8176], ["Y", 0.381, 0.6517, 0.5836], ["Y", 0.4823, 0.6106, 0.2815], ["O", 0.3288, 0.6332, 0.2327], ["Y", 0.0967, 0.9257, 0.2856], ["O", 0.3269, 0.7067, 0.7567], ["O", 0.7302, 0.5519, 0.5564], ["Y", 0.8176, 0.7828, 0.5243], ["Y", 0.5008, 0.1298, 0.4892], ["H", 0.9205, 0.0056, 0.2209], ["H", 0.6806, 0.8592, 0.2177], ["H", 0.1112, 0.7715, 0.2028], ["H", 0.0442, 0.2828, 0.1863], ["H", 0.534, 0.7598, 0.8982], ["H", 0.0164, 0.8303, 0.9252], ["H", 0.1404, 0.325, 0.9283], ["H", 0.65, 0.2036, 0.8435]]}, "definitions": "The barrier for holes is the channel's valence edge less the insulator's, and that for electrons is the insulator's conduction edge less the channel's. By our own rule, the glass's valence edge passes over one filled level for every 20 anions, which in oxides usually puts it 0.2 to 0.7 eV under the highest, and with nitrogen can put it further. Its conduction edge passes over up to as many empty levels that are spread over fewer than ten atoms.", "notes_on_the_results": {"why_null": "Most of this design's stacks have no gap, so charge can cross their interfaces and pin the line-up. The mean barriers are left null, as are those of each stack with no gap."}, "run_times": ["r²SCAN and HSE06 on the channel in our DFT code, 2 runs (3 to 12 atoms): 8 to 30 s each on 16 vCPUs (AMD EPYC, Intel Xeon).", "melt, quench and vibrations of the glass with PET-MAD, 6 runs (99 atoms): 1,767 to 1,987 s each on 4 vCPUs (AMD EPYC).", "r²SCAN relaxation of the glass in our DFT code, 6 runs (99 atoms): 132 to 660 s each on 16 vCPUs (AMD EPYC, Intel Xeon).", "levels of the glass in our DFT code, once with HSE06 and twice with dielectric-dependent PBE0, 6 runs (99 atoms): 228 to 455 s each on 16 vCPUs (AMD EPYC).", "melt and quench of the film with PET-MAD, 16 runs (122 atoms): 691 to 2,136 s each on 4 vCPUs (AMD EPYC, Intel Xeon).", "relaxation of the sheet on the film with PET-MAD and D3, 16 runs (158 atoms): 229 to 1,014 s each on 4 vCPUs (AMD EPYC, Intel Xeon).", "r²SCAN+rVV10 relaxation of the stack in our DFT code, 16 runs (158 atoms): 66 to 253 s each on 16 vCPUs (AMD EPYC, Intel Xeon)."]}